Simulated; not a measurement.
{"fragment": "SiH3OC(CH3)(CHC(CH3)(O))", "formula": "SiC5H10O2", "face": "Rh(111)", "about": "Part of a network of reactions for the thermal atomic layer deposition of Rh on itself. The slab was cut from the crystal at rev-vdW-DF2's lattice (a = 3.811 Å), and is 6.6 Å thick, with its lowest 50% of atoms held. In rev-vdW-DF2's tests of this slab with Cl, CO and an adatom, a finer k-mesh than the energies' moved an energy of adsorption by up to 0.01 eV (0.6%), a wider cell (where the site was the same) by 0.04 eV (2.1%), and more held layers by 0.06 eV (3.0%), where the percentages are of those energies' mean size. The clean slab has no moment in rev-vdW-DF2, but r²SCAN+rVV10 has a magnetic state that is 3 meV an atom lower, which isn't used.", "method": "Plane-wave PAW DFT. rev-vdW-DF2 made the structures and vibrations, from starts that learned potentials proposed, and r²SCAN+rVV10, optB88-vdW and RPBE are single points on those structures. optB88-vdW is close kin to rev-vdW-DF2, so their agreement shows little, and RPBE has no dispersion, so it binds large fragments too weakly. A star marks what is adsorbed. Each fragment is alone in its cell on a clean face, where a film that grows is crowded and rough. Energies are electronic, with no zero-point energy unless they say so. The slab is Rh64, with its lowest 32 atoms held, in a cell of 1.01 nm² by 27.5 Å, with a dipole correction. Its k-mesh is 2×2 shifted for structures and 3×3 shifted for energies, which are extrapolated from a Gaussian smearing of 0.2 eV. Each energy had a search for lower electronic states. rev-vdW-DF2's also tested for a magnet, and the other methods have spin only where it found one. Free molecules and solids were relaxed in rev-vdW-DF2 too, in cells and meshes of their own, and each method has one cutoff for them and the slab. Atoms count as bonded within 1.22 times the sum of their covalent radii plus 0.1 Å, and hollows of different stacking aren't told apart. Wavenumbers are with the slab held still, so by the reduced mass the stretch of a bond to one of its atoms is too low, by up to about half where that atom is much the lighter.", "search": "The learned potential PET-MAD relaxed 64 starts, which were made by bringing the free molecule down onto the face, so a form that lies behind a barrier isn't among them. It then tried 32 changes to the lowest. Another learned potential relaxed 96 more starts. DFT relaxed 5 of the proposed structures.", "known_errors": ["Against 9 binding energies of H, O and small molecules on Ru, Rh and Ir, derived from measurements, the mean absolute error was 0.33 eV (29% of the mean size) in rev-vdW-DF2, 0.49 (43%) in r²SCAN+rVV10, 0.33 (29%) in optB88-vdW and 0.29 (25%) in RPBE. In rev-vdW-DF2, all of them were too strong. RPBE's error is mostly that of NH₃ and two alkanes, which it binds too weakly or not at all. In rev-vdW-DF2, 7 differences between them of over 0.2 eV (0.61 on average) were 25% off, and 100% had the right sign. So rev-vdW-DF2 missed our pass mark (0.2 eV and 25%, with differences under 50% off and 85% right in sign). Trends between faces are barely tested. No measured case had a halogen, a precursor or a large ligand, or was on Mo or a compound.", "A random 75 early fragments were searched again, about three times as hard and from another seed. In rev-vdW-DF2 that found a state over 0.1 eV lower (3% of a mean formation energy) in 6 of them, by at most 0.8 eV. The larger ones among them had had about 50 to 65 starts on PET-MAD, where later ones have 112."], "first_starts_that_became_something_else_on_PET-MAD": {"SiHOC(CH3)(CHC(CH3)(O))* + 2 H*": 40, "SiOC(CH3)(CHC(CH3)(O))* + 3 H*": 16}, "adsorption_energy_eV": {"reaction": "SiH3OC(CH3)(CHC(CH3)(O))(g) → SiH3OC(CH3)(CHC(CH3)(O))*", "rev-vdW-DF2": -1.84, "r²SCAN+rVV10": -2.32, "optB88-vdW": -1.84, "RPBE": 0.31, "range": "2.63 eV, 167% of their mean size (0.48 eV without RPBE)", "signs": "differ, but only by RPBE's"}, "formation_energy_eV": {"reaction": "5 CH4(g) + 2 H2O(g) + SiH4(g) → SiH3OC(CH3)(CHC(CH3)(O))* + 9 H2(g)", "rev-vdW-DF2": 3.31, "r²SCAN+rVV10": 3.51, "optB88-vdW": 3.16, "RPBE": 6.51, "range": "3.35 eV, 81% of their mean size (0.35 eV without RPBE)", "signs": "agree"}, "desorption": {"about": "Whole, by detailed balance with an ideal gas, assuming that every collision sticks with no barrier, on 15 sites a nm². It may react sooner. The adsorbate's atoms vibrate harmonically on a rigid slab, with imaginary modes and those under 50 cm⁻¹ raised to that, which understates the entropy of what is loosely bound.", "°C": [200, 300, 400], "rev-vdW-DF2_zero_point_change_on_adsorbing_eV": -0.07, "free_energy_of_adsorption_at_10_Pa_eV": {"rev-vdW-DF2": [-0.44, -0.14, 0.15], "r²SCAN+rVV10": [-0.92, -0.62, -0.33], "optB88-vdW": [-0.44, -0.14, 0.15]}, "log10_rate_constant_per_s": {"rev-vdW-DF2": [-0.8, 2.6, 4.9], "r²SCAN+rVV10": [-6.0, -1.7, 1.3], "optB88-vdW": [-0.8, 2.6, 4.9], "range": [5.2, 4.3, 3.6]}, "unbound_at_this_structure_or_too_weakly_bound_for_a_rate_in": ["RPBE"]}, "in_rev-vdW-DF2": {"bonded": "C to 1 Rh (×2); O to 1 Rh (×2); C to 2 Rh", "bonds_to_the_slab_Å": {"C5–Rh(s)": [2.17], "O6–Rh(s)": [2.05], "C7–Rh(s)": [2.33, 2.48], "C9–Rh(s)": [2.07], "O14–Rh(s)": [2.27]}, "own_bonds_Å": {"C1–C5": 1.51, "C5–O6": 1.34, "C5–C7": 1.48, "C7–C9": 1.46, "C9–C10": 1.5, "C9–O14": 1.45, "O14–Si15": 1.7, "Si15–H16": 1.49, "Si15–H17": 1.48, "Si15–H18": 1.49}, "bader_charge_e": -0.46, "bader_charges_e": {"C1": 0.02, "C5": 0.59, "O6": -1.0, "C7": -0.14, "C9": 0.36, "C10": 0.03, "O14": -1.3, "Si15": 2.77}, "work_function_eV": {"clean": 5.43, "with_it": 4.38}, "d_band_centre_of_the_bonded_atoms_when_clean_eV": -1.77, "largest_move_of_a_slab_atom_Å": 0.11, "wavenumbers_cm-1": "51 64 87 104 116 125 157 181 213 218 225 235 270 305 347 393 433 508 537 569 643 656 703 764 850 856 894 903 916 939 966 983 1012 1047 1126 1204 1230 1318 1339 1344 1407 1408 1418 1421 2145 2153 2207 2895 2902 2904 2969 2979 3017 3038", "poses_and_their_eV_above_it_on_the_structures_mesh": [["C to 1 Rh (×2); O to 1 Rh (×2); C to 2 Rh", 0.0], ["C to 1 Rh (×3); O to 1 Rh (×2)", 0.43], ["O to 1 Rh", 0.96]], "structure_Å": "C1 0.00 0.00 3.08; H2 -0.81 0.70 2.84; H3 0.34 0.20 4.11; H4 -0.39 -1.03 3.03; C5 1.16 0.21 2.13; O6 1.59 1.48 2.04; C7 2.13 -0.89 1.97; H8 1.71 -1.89 2.19; C9 3.58 -0.77 2.10; C10 4.24 0.25 2.98; H11 4.16 -0.05 4.04; H12 5.31 0.33 2.73; H13 3.76 1.23 2.86; O14 4.27 -2.04 2.19; Si15 4.00 -3.27 3.33; H16 2.83 -4.10 2.94; H17 5.26 -4.06 3.35; H18 3.74 -2.59 4.64; Rh(s) 0.61 -0.33 0.09; Rh(s) 1.96 1.99 0.09; Rh(s) 3.38 -0.37 0.08; Rh(s) 4.67 -2.69 0.05"}, "doubts": ["Some of these results are doubtful; see the notes after them."], "notes_on_the_results": {"doubts": ["In DFT 1 of its 5 starts didn't stay whole, and the lowest of those became SiHOC(CH3)(CHC(CH3)(O))* + 2 H*, so this minimum may be a high and short-lived one, whose energy is no guide to how strongly the face binds it."]}, "run_times": ["a search for a fragment's poses with the learned potential PET-MAD (82 atoms): 510 s on 16 vCPUs (AMD EPYC).", "relaxations with a learned potential, and not DFT (82 atoms): 43 s on one shared H100.", "rev-vdW-DF2 relaxation of a slab, 6 runs (64 to 82 atoms): 27 to 307 s each on 16 vCPUs (AMD EPYC).", "rev-vdW-DF2 single point on a slab, with a search for lower electronic states, 3 runs (64 to 82 atoms): 22 to 360 s each on 16 vCPUs (AMD EPYC).", "r²SCAN+rVV10 single point on a slab, with a search for lower electronic states, 2 runs (64 to 82 atoms): 122 to 131 s each on 16 vCPUs (AMD EPYC).", "optB88-vdW single point on a slab, with a search for lower electronic states, 2 runs (64 to 82 atoms): 34 to 45 s each on 16 vCPUs (AMD EPYC).", "RPBE single point on a slab, with a search for lower electronic states, 2 runs (64 to 82 atoms): 29 to 53 s each on 16 vCPUs (AMD EPYC).", "rev-vdW-DF2 force constants of an adsorbate by finite differences in the DFT code, 3 runs (82 atoms): 577 to 637 s each on 16 vCPUs (AMD EPYC)."]}